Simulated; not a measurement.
{"formula": "Pb8Zr5Ti3O24", "space_group": "Pm", "property": "Bader charges", "method": {"name": "r²SCAN, with Bader's analysis of the density", "program": "our DFT code", "known_error": "In our tests on over 100 crystals, our DFT code's and VASP's mean charges of an element differed by 0.01 e in the median, and by about 0.3 e at most, in perchlorates, where our DFT code's match a calculation with all the electrons."}, "notes": ["Sites are numbered by element in the order of the structure's list, and are given only where an element's atoms differ by 0.05 e or more.", "A Bader charge is not an oxidation state: in a salt it's usually smaller, and in an alloy it also counts how the atoms share the space.", "Our own script averages the atoms' charges, and gives any maximum of the density on a bond between two like atoms of a non-metal or metalloid to those atoms.", "The values leave out spin–orbit coupling.", "The remaining notes are on the crystal's structure and ground state.", "The gap in r²SCAN is typically 20 to 30% too narrow, by our tests.", "With spin–orbit coupling a gap in r²SCAN is usually too narrow, so it needn't be nearer the real one than the gap without."], "caution": "The crystal's structure or ground state is in some doubt; see the notes after the results.", "structure": {"cell": {"a": 8.186, "b": 8.097, "c": 8.428, "beta": 91}, "sites": [["Pb", "2c", 0, 0.2483, 0], ["Pb", "2c", 0.035, 0.2499, 0.53], ["Pb", "2c", 0.487, 0.251, 0.5117], ["Pb", "2c", 0.5142, 0.2606, 0.0222], ["Zr", "1a", 0.2794, 0, 0.2342], ["Zr", "1a", 0.7714, 0, 0.7322], ["Zr", "1a", 0.7816, 0, 0.2421], ["Zr", "1b", 0.7731, 0.5, 0.7322], ["Zr", "1b", 0.7842, 0.5, 0.2432], ["Ti", "1a", 0.2805, 0, 0.7485], ["Ti", "1b", 0.2737, 0.5, 0.2426], ["Ti", "1b", 0.2797, 0.5, 0.7532], ["O", "1a", 0.0356, 0, 0.2171], ["O", "1a", 0.0538, 0, 0.6993], ["O", "1a", 0.2778, 0, 0.9596], ["O", "1a", 0.3065, 0, 0.4713], ["O", "1a", 0.5244, 0, 0.7214], ["O", "1a", 0.5343, 0, 0.1887], ["O", "1a", 0.7831, 0, 0.4779], ["O", "1a", 0.8152, 0, 0.9694], ["O", "1b", 0.0485, 0.5, 0.2211], ["O", "1b", 0.0538, 0.5, 0.7019], ["O", "1b", 0.2849, 0.5, 0.9615], ["O", "1b", 0.3024, 0.5, 0.4564], ["O", "1b", 0.5241, 0.5, 0.7171], ["O", "1b", 0.533, 0.5, 0.1964], ["O", "1b", 0.7887, 0.5, 0.4784], ["O", "1b", 0.8102, 0.5, 0.9712], ["O", "2c", 0.2869, 0.2515, 0.7074], ["O", "2c", 0.302, 0.2596, 0.2118], ["O", "2c", 0.7871, 0.2508, 0.196], ["O", "2c", 0.8184, 0.2501, 0.7211]], "relaxed_in": "r²SCAN", "starting_structure": "a calculated one from the Open Quantum Materials Database"}, "values": {"mean_charges_e": {"Pb": 1.39, "Zr": 2.65, "Ti": 2.31, "O": -1.31}, "charges_of_unlike_sites_e": {"O1": -1.34, "O2": -1.27, "O3": -1.22, "O4": -1.32, "O5": -1.31, "O6": -1.35, "O7": -1.35, "O8": -1.34, "O9": -1.27, "O10": -1.28, "O11": -1.18, "O12": -1.22, "O13": -1.32, "O14": -1.32, "O15": -1.34, "O16": -1.35, "O17": -1.28, "O18": -1.3, "O19": -1.34, "O20": -1.34}, "mean_basin_volumes_Å3": {"Pb": 20.8, "Zr": 10.1, "Ti": 7.2, "O": 13.3}}, "ground_state": {"method": "r²SCAN", "program": "our DFT code", "energy_above_hull_meV_per_atom": 35, "magnetic_order": "none"}, "notes_on_the_results": {"notes": ["The remaining notes are on the crystal's structure and ground state.", "The ground state's band edges weren't searched for again with spin–orbit coupling, so its gap with that may be too wide."]}, "run_times": {"this_property": ["Our DFT code, r²SCAN single point with Bader charges (40 atoms, 90 k-points): 61 s on 16 vCPUs (AMD EPYC)."]}}